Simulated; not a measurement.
{"formula": "CuZn5", "space_group": "P-62m", "property": "orbital make-up of the electronic states", "method": {"name": "r²SCAN, with Löwdin's projections of the states", "program": "our DFT code", "known_error": "In our tests on 61 crystals, our DFT code and VASP agreed within 0.05 eV on a centre and 1 point on a share nine times in ten, but another choice of orbitals often changes a share by 10 to 60% of itself, and typically moves a centre by 0.1 eV, or by 0.3 for an early metal's d and 0.7 for a metal's p."}, "notes": ["Our DFT code projects the states on free atoms' orbitals, made orthogonal by Löwdin's method, and our own script averages over energy, so counts and shares are approximate.", "A shell's centre is the mean energy of the middle 80% of its filled states, over all its element's atoms, and its marks are the means around their 10% and 90% points. Its count includes its share of the bonds, so a formally empty shell has one too.", "In our tests against measurement (in arXiv:1505.05245 and arXiv:2007.11150), r²SCAN put the d states of Zn and Cd 1.6 to 3.2 eV too high.", "Energies are from the Fermi level, and states are counted down to −12 eV, or −17 for Zn 3d. A shell may have gaps between its marks, so its centre is a mean and needn't be a level. Weight in a distant band can pull a mark far out, and the centre too.", "Densities of states are of both spins, and are converged to about 5%, except beside narrow peaks and in dips. Those at the Fermi level are averaged over about 0.1 eV, so beside a steep edge they take in its tail."], "caution": "Some of these results are doubtful; see the notes after them.", "structure": {"cell": {"a": 4.691, "c": 4.221}, "sites": [["Cu", "1a", 0, 0, 0], ["Zn", "2c", "1/3", "2/3", 0], ["Zn", "3g", 0.3263, 0, 0.5]], "relaxed_in": "r²SCAN", "starting_structure": "a calculated one from the Open Quantum Materials Database"}, "values": {"filled_shells": {"Cu 3d": {"electrons_per_atom": 9.8, "centre_eV": -3.57, "lower_mark_eV": -4.5, "upper_mark_eV": -2.8}, "Zn 3d": {"electrons_per_atom": 10.0, "centre_eV": -8.05, "lower_mark_eV": -8.7, "upper_mark_eV": -7.4}}, "states_at_the_fermi_level_per_eV_per_atom": 0.16, "mean_states_per_eV_per_atom_in_ranges_from_the_fermi_level": {"−1.5 to 0 eV": 0.24, "−0.3 to 0 eV": 0.17, "0 to 0.3 eV": 0.16, "0 to 1.5 eV": 0.2}, "shares_at_the_fermi_level_percent": {"Cu 3d": 5, "Zn 3d": 2, "the rest": 93}, "states_at_the_fermi_level_per_eV_per_atom_of_its_element": {"Cu 3d": 0.047, "Zn 3d": 0.004}}, "ground_state": {"method": "r²SCAN", "program": "our DFT code", "energy_above_hull_meV_per_atom": 0, "magnetic_order": "none"}, "notes_on_the_results": {"notes": ["Within 1.5 eV of the Fermi level the density of states, per eV and atom and averaged over about 0.1 eV, is highest (0.31) at the lower end of that range. Within 1.5 eV of the Fermi level it is lowest (0.15) at +0.55 eV.", "The rest of the states lies in shells that aren't named, such as most elements' outer s, or in no orbital, as between the atoms. At the Fermi level it is so large that the named shells are a poor description. Most metals' empty p shells aren't projected on, so their neighbours' counts and shares take in part of that weight."]}, "run_times": {"this_property": ["Our DFT code, r²SCAN single point with density of states (6 atoms, 9×9×9 k-mesh, 16×16×16 k-mesh for the density of states): 29 s on 4 vCPUs (AMD EPYC)."]}}